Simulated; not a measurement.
{"formula": "ScPd5Cu2", "space_group": "Pbam", "property": "optical response and colour of a metal", "method": {"name": "r²SCAN", "program": "dft", "known_error": "In our tests on 21 metals, its reflectance near 633 nm missed the measured one by 4 percentage points in the median, but by 19 to 28 in copper, TiN and AuAl₂, and in an earlier test by 38 in VN."}, "notes": ["The spectrum is that of independent particles, without local fields or spin–orbit coupling. The free electrons' damping isn't calculated, but taken as 0.1 eV. The transitions between bands are smeared by 0.1 eV, and their lifetimes, which would smooth peaks and dips, are left out.", "A reflectance is a flat surface's at normal incidence, and the colour is that of its mirror reflection in daylight. They and ε are means over polarisations. The film is free-standing and has that mean ε, and the sunlight is AM1.5G. The sphere is far smaller than the wavelength, and a value for a range is a mean over photon energy.", "r²SCAN puts the filled d bands of Cu too high, so any transitions from them begin too low, in a true metal by some tenths of an eV.", "The lowest plasmon is taken as the first energy at which ε₁ rises through zero with an ε₂ under 2, or under 5 if that zero is sharp."], "values": {"unscreened_plasma_energy_of_free_electrons_eV": 4.11, "least_unscreened_plasma_energy_over_polarisations_eV": 3.3, "polarisation_of_plasmon_and_onset": "along a", "lowest_plasmon_eV": null, "interband_onset_eV": null, "reflectance_percent": {"450 nm": 56, "550 nm": 57, "633 nm": 61, "650 nm": 62}, "permittivity_at_633_nm": {"ε1": -6.3, "ε2": 21}, "interband_ε2": {"0.5 eV": 58, "0.75 eV": 45, "1 eV": 49, "1.25 eV": 39, "1.5 eV": 32, "2 eV": 20, "3 eV": 13, "5 eV": 6.7}, "plasmonic_quality_−ε1/ε2_at_633_nm": 0.3, "colour_CIELAB": {"L*": 81, "a*": 2, "b*": 2, "C*": 3}, "sunlight_absorbed_by_an_opaque_piece_percent": 37, "daylight_through_a_10_nm_film_percent": 23, "width_of_hyperbolic_range_eV": 0.0, "absorption_of_a_small_sphere_in_water_um2_per_um3": {"400 to 700 nm": 16, "700 to 1350 nm": 4.1}, "mean_interband_ε2_from_800_to_2500_nm": 44}, "structure": {"cell": {"a": 5.418, "b": 10.791, "c": 3.989}, "sites": [["Sc", "2a", 0, 0, 0], ["Pd", "2c", 0, 0.5, 0], ["Pd", "4g", 0.0387, 0.2446, 0], ["Pd", "4h", 0.2251, 0.881, 0.5], ["Cu", "4h", 0.2154, 0.6322, 0.5]], "relaxed_in": "r²SCAN", "starting_structure": "a calculated one from the Alexandria database"}, "ground_state": {"method": "r²SCAN", "program": "dft", "energy_above_hull_meV_per_atom": 60, "magnetic_order": "none"}, "notes_on_the_results": {"notes": ["The free electrons' plasma energy is 4.11 eV (4.7 along a, 4.2 along b and 3.3 along c). The plasmon is given for light polarised along a, where the crystal conducts best. That polarisation's ε₁ first rises through zero at 8.58 eV, but with an ε₂ of 2.0 that is too damped to count as a plasmon. With such a loss a zero counts only if its width is under a fifth of its energy, and this one's width is 6.25 eV. That polarisation has no plasmon up to 24 eV.", "For light polarised along a, the ε₂ of the transitions between bands is already over 1 at 0.3 eV, the lowest energy that is looked at, so no onset is given.", "At 633 nm, depending on the polarisation, it reflects 57% along a, 60% along b and 66% along c, a contrast of 9 points.", "The absorption of a small sphere of it in water has no strong, clear peak between 0.5 and 5 eV, but rises to 79 μm² per μm³ by 5 eV. The sphere's plasmon needs ε₁ near −3.5 and a small ε₂.", "From 0.41 eV to 1.08 eV, ε₁ is negative for one polarisation and positive for another, and that is the widest of several such stretches. But to count as hyperbolic it has to be larger in size than ε₂ in both, and no such range is 0.05 eV wide. Within that stretch it comes nearest at 0.80 eV, where ε is −14 + 42i along a, −4.7 + 43i along b and 21 + 62i along c."]}, "run_times": {"this_property": ["r²SCAN single point with independent-particle optics (16 atoms, 252 k-points, 126-point k-mesh for the optics, 274 bands, k·p interpolation between the k-points): 8.1 min on 4 vCPUs (Intel Xeon)."]}}